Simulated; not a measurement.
{"formula": "Pr2Ni7P4", "space_group": "Pmn2_1", "property": "optical response and colour of a metal", "method": {"name": "r²SCAN", "program": "our DFT code", "known_error": "In our tests on 21 metals, its reflectance near 633 nm missed the measured one by 4 percentage points in the median, but by 19 to 28 in copper, TiN and AuAl₂, and in an earlier test by 38 in VN."}, "notes": ["The spectrum is that of independent particles, without local fields or spin–orbit coupling. The free electrons' damping isn't calculated, but taken as 0.1 eV. The transitions between bands are smeared by 0.1 eV, and their lifetimes, which would smooth peaks and dips, are left out.", "A reflectance is a flat surface's at normal incidence, and the colour is that of its mirror reflection in daylight. They and ε are means over polarisations. The film is free-standing and has that mean ε, and the sunlight is AM1.5G. The sphere is far smaller than the wavelength, and a value for a range is a mean over photon energy.", "The 4f electrons of Pr are held in the core, so every transition from or to them is missing.", "The lowest plasmon is taken as the first energy at which ε₁ rises through zero with an ε₂ under 2, or under 5 if that zero is sharp. The strongest peak of energy loss can lie far higher. Over 8 eV ε₁ often grazes zero, so the plasmon can be many eV wide, and another zero could have counted. Its energy hasn't been tested against measurement.", "The remaining notes are on the crystal's structure and ground state.", "Pr is calculated as trivalent, with its 4f electrons held in the core, so their moment and levels are left out. Its PAW file is pslibrary's, regenerated with an added f projector that was set by agreement with VASP."], "caution": "The crystal's structure or ground state is in some doubt; see the notes after the results.", "values": {"unscreened_plasma_energy_of_free_electrons_eV": 1.96, "least_unscreened_plasma_energy_over_polarisations_eV": 1.39, "polarisation_of_plasmon_and_onset": "along a", "lowest_plasmon_eV": 17.3, "interband_onset_eV": null, "reflectance_percent": {"450 nm": 43, "550 nm": 47, "633 nm": 49, "650 nm": 50}, "permittivity_at_633_nm": {"ε1": 0.39, "ε2": 16}, "interband_ε2": {"0.5 eV": 86, "0.75 eV": 44, "1 eV": 32, "1.25 eV": 24, "1.5 eV": 21, "2 eV": 16, "3 eV": 9.9, "5 eV": 7.9}, "colour_CIELAB": {"L*": 74, "a*": 2, "b*": 4, "C*": 5}, "sunlight_absorbed_by_an_opaque_piece_percent": 46, "daylight_through_a_10_nm_film_percent": 32, "width_of_hyperbolic_range_eV": 0.0, "absorption_of_a_small_sphere_in_water_um2_per_um3": {"400 to 700 nm": 19, "700 to 1350 nm": 6.4}, "mean_interband_ε2_from_800_to_2500_nm": 37}, "structure": {"cell": {"a": 3.723, "b": 9.253, "c": 10.664}, "sites": [["Pr", "2a", 0, 0.0736, 0], ["Pr", "2a", 0, 0.4277, 0.2027], ["Ni", "2a", 0, 0.0689, 0.6941], ["Ni", "2a", 0, 0.0872, 0.3086], ["Ni", "2a", 0, 0.3148, 0.7763], ["Ni", "2a", 0, 0.4116, 0.514], ["Ni", "2a", 0, 0.6583, 0.4366], ["Ni", "2a", 0, 0.729, 0.8902], ["Ni", "2a", 0, 0.7487, 0.1146], ["P", "2a", 0, 0.179, 0.5045], ["P", "2a", 0, 0.4839, 0.9217], ["P", "2a", 0, 0.8298, 0.7039], ["P", "2a", 0, 0.8383, 0.299]], "relaxed_in": "r²SCAN", "starting_structure": "a measured one from the Crystallography Open Database"}, "ground_state": {"method": "r²SCAN", "program": "our DFT code", "energy_above_hull_meV_per_atom": 1, "magnetic_order_without_4f_moments": "none"}, "notes_on_the_results": {"notes": ["The free electrons' plasma energy is 1.96 eV (2.4 along a, 1.4 along b and 2.0 along c). The plasmon is given for light polarised along a, where the crystal conducts best. That polarisation's ε₁ first rises through zero at 1.05 eV, but with an ε₂ of 25 that is too damped to count as a plasmon. The lowest zero that is sharp, or has little loss, is the plasmon at 17.30 eV.", "For light polarised along a, the ε₂ of the transitions between bands is already over 1 at 0.3 eV, the lowest energy that is looked at, so no onset is given. A clear window, in which it stays under 1 just above the plasmon, is looked for only where the plasmon lies under 5 eV.", "At 633 nm, by axis, ε is 1.7 + 18i along a, −0.31 + 17i along b and −0.22 + 13i along c. Depending on the polarisation, it reflects 50% along a, 51% along b and 47% along c, a contrast of 4 points.", "The absorption of a small sphere of it in water has no strong, clear peak between 0.5 and 5 eV, but rises to 45 μm² per μm³ by 5 eV. The sphere's plasmon needs ε₁ near −3.5 and a small ε₂.", "From 1.06 eV to 2.38 eV, ε₁ is negative for one polarisation and positive for another, and that is the widest of several such stretches. But to count as hyperbolic it has to be larger in size than ε₂ in both, and no such range is 0.05 eV wide. Within that stretch it comes nearest at 1.20 eV, where ε is 3.7 + 24i along a, −1.6 + 27i along b and −6.8 + 22i along c.", "The remaining notes are on the crystal's structure and ground state.", "The crystal's relaxation moved far from the starting structure."]}, "run_times": {"this_property": ["Our DFT code, r²SCAN single point with independent-particle optics (26 atoms, 162 k-points, 373 bands, k·p interpolation between the k-points): 3.6 min on 16 vCPUs (AMD EPYC)."]}}